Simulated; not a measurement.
{"formula": "MnPt8Cu2", "space_group": "C2/m", "property": "relaxed structure and formation energy", "method": {"name": "r²SCAN", "program": "our DFT code", "known_error": "On magnetic metals in our tests, it missed measured formation enthalpies by 0.08 eV per atom and volumes by 2% on average. Its competing phases and elements may have used any of our builds. Put on one zero, their energies agreed within 0.13 meV per atom in nine of ten, but about one magnetic run in fifty ended in another state."}, "notes": ["A learned potential took the relaxation's first steps, and DFT finished it. No distortion of lower symmetry was looked for, except any that an order of spins or orbitals brings, so the crystal may be unstable against one.", "The values with spin–orbit coupling rest on a further run, with no atom moved and the spins started along c. All the others leave it out. In our tests on six compounds, our DFT code and VASP differed by 0.01 eV per atom on average in the coupling's effect on the formation energy.", "The hull is built from a list of measured and predicted phases of these elements, in the same method. Most of those were relaxed by a learned potential and then loosely by DFT, which in a few left the potential's cell as it was.", "In our tests the cohesive energies of 22 transition metals missed by 0.4 eV per atom on average, and a compound carries its elements' errors in proportion.", "The states at the Fermi level are averaged over about 0.1 eV.", "A label such as Pt1 counts that element's sites, in the structure's order.", "The formation energy is relative to antiferromagnetic δ-Mn (lower in r²SCAN than its usual form), fcc Pt and fcc Cu.", "Our list of phases has no other structure of this formula, so none was compared.", "r²SCAN can give a metal moments that are too large, or that the real one lacks, and can choose the wrong order."], "structure": {"cell": {"a": 13.945, "b": 3.885, "c": 6.154, "beta": 105.84}, "sites": [["Mn", "2a", 0, 0, 0], ["Pt", "4i", 0.0958, 0, 0.4499], ["Pt", "4i", 0.1819, 0, 0.9148], ["Pt", "4i", 0.3621, 0, 0.812], ["Pt", "4i", 0.4523, 0, 0.2742], ["Cu", "4i", 0.2733, 0, 0.3657]], "relaxed_in": "r²SCAN", "before_relaxation": {"source": "a calculated one from the Alexandria database", "space_group": "C2/m", "cell": {"a": 14.058, "b": 3.921, "c": 6.194, "beta": 105.67}, "sites": [["Mn", "2a", 0, 0, 0], ["Pt", "4i", 0.0953, 0, 0.4495], ["Pt", "4i", 0.1817, 0, 0.9134], ["Pt", "4i", 0.3631, 0, 0.8141], ["Pt", "4i", 0.4527, 0, 0.2733], ["Cu", "4i", 0.2732, 0, 0.366]]}}, "values": {"formation_energy_eV_per_atom": -0.243, "energy_above_hull_meV_per_atom": 38, "cohesive_energy_eV_per_atom": 5.38, "band_gap_eV": 0.0, "states_at_fermi_level_per_eV_per_atom": 0.8, "unenhanced_sommerfeld_coefficient_mJ_per_K2_per_mol_of_atoms": 1.88, "density_g_per_cm3": 18.05, "volume_Å3_per_atom": 14.58, "magnetic_order": "antiferromagnetic", "kind_of_order_is_decided_in_this_method": true, "net_moment_μB_per_formula_unit": 0.0, "formation_energy_with_spin_orbit_eV_per_atom": -0.229, "band_gap_with_spin_orbit_eV": 0.0, "states_at_fermi_level_with_spin_orbit_per_eV_per_atom": 0.86, "dimensions_of_bonding": 3, "is_polar": false, "nearest_neighbours_Å": {"Pt–Cu": 2.66, "Pt–Pt": 2.69, "Mn–Pt": 2.73}, "neighbours": {"Mn": "12 Pt (4 at 2.73, 4 at 2.76 and 4 at 2.77 Å) [cuboctahedron]", "Pt1": "3 Cu (1 at 2.66 and 2 at 2.69 Å), 8 Pt at 2.69 to 2.90 Å and 1 Mn at 2.73 Å [cuboctahedron]", "Pt2": "8 Pt at 2.72 to 2.78 Å, 3 Cu (1 at 2.72 and 2 at 2.78 Å) and 1 Mn at 2.73 Å [cuboctahedron]", "Pt3": "3 Cu (1 at 2.69 and 2 at 2.72 Å), 7 Pt (2 at 2.69, 3 at 2.75 and 2 at 2.78 Å) and 2 Mn at 2.76 Å [cuboctahedron]", "Pt4": "1 Cu at 2.70 Å, 9 Pt (3 at 2.73, 4 at 2.78 and 2 at 2.79 Å) and 2 Mn at 2.77 Å [cuboctahedron]", "Cu": "10 Pt at 2.66 to 2.78 Å and 2 Cu at 2.74 Å [cuboctahedron]"}, "shortest_distances_of_other_pairs_Å": {"Mn–Cu": 3.86, "Mn–Mn": 3.88}, "lowest_mixture_of_other_formulas": [{"formula": "Pt3Cu", "space_group": "Cmmm", "share_of_atoms": 0.545, "formation_energy_eV_per_atom": -0.141, "structure_is_from": "Alexandria"}, {"formula": "MnPt3", "space_group": "Pm-3m", "share_of_atoms": 0.364, "formation_energy_eV_per_atom": -0.515, "structure_is_from": "the Materials Project"}, {"formula": "PtCu", "space_group": "R-3m", "share_of_atoms": 0.091, "formation_energy_eV_per_atom": -0.184, "structure_is_from": "the Materials Project"}], "energy_above_that_mixture_meV_per_atom": 38}, "run_times": {"relaxation_and_ground_state": ["The learned potential PET-OMat, first guess at the structure, which DFT may not use (11 atoms): 10 s on 4 vCPUs (Intel Xeon).", "Our DFT code, r²SCAN single point (11 atoms, 72 k-points, spin-polarised): 26 s on 4 vCPUs (Intel Xeon).", "Our DFT code, r²SCAN single point, 11 runs (spin-polarised): from 12 s (11 atoms, 336 k-points, light settings) to 46 s (22 atoms, 300 k-points) on 16 vCPUs (AMD EPYC), summing to 4.9 min.", "Our DFT code, r²SCAN relaxation, 3 runs (spin-polarised): from 21 s (11 atoms, 240 k-points, 5 steps) to 59 s (22 atoms, 300 k-points, 4 steps) on 16 vCPUs (AMD EPYC), summing to 2.1 min.", "Our DFT code, r²SCAN single point with band energies (22 atoms, 300 k-points, bands at 232 k-points, spin-polarised): 2.1 min on 16 vCPUs (AMD EPYC).", "Our DFT code, r²SCAN single point with density of states (22 atoms, 81 k-points, 648-point k-mesh for the density of states, spin-polarised): 60 s on 16 vCPUs (AMD EPYC).", "Our DFT code, r²SCAN+SOC single point with density of states (22 atoms, 81 k-points, 648-point k-mesh for the density of states): 3.6 min on 16 vCPUs (AMD EPYC).", "Together these used 3.7 vCPU-hours."]}}